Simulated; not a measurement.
{"formula": "W3MoTe8", "space_group": "P-6m2", "property": "electronic permittivity and Born charges", "method": {"name": "HSE06 perturbation theory, with the ions held, on the structure from r²SCAN+rVV10", "program": "dft", "known_error": "In our tests of HSE06 on 19 crystals without moments, the electronic permittivity was typically 2% from the measured one, and at worst 35% too low."}, "notes": ["The indices and the reflectance, at normal incidence, hold well below the gap and above the vibrations, and the polarisability is by Clausius and Mossotti's relation. A single permittivity is a mean over directions, and the single index and the reflectance follow from the mean electronic permittivity. The principal indices are listed lowest first, and the birefringence is their spread.", "Tensors have x along a and y in the plane of a and b, and a Born tensor is that of the atom at its site's listed position, with a row for each direction of the field. An element's sites are numbered in the structure's order.", "The structure's stability wasn't tested in HSE06.", "The values leave out spin–orbit coupling.", "The remaining notes are on the crystal's structure and ground state.", "Without spin–orbit coupling, a narrow gap in r²SCAN+rVV10 of a compound of Sb, Te, Hg or Tl can be too wide as well as too narrow.", "With spin–orbit coupling a gap in r²SCAN+rVV10 is usually too narrow, so it needn't be nearer the real one than the gap without."], "caution": "Some of these results are doubtful; see the notes after them.", "values": {"electronic_permittivity": 14.0, "refractive_index": 3.75, "principal_refractive_indices": [2.818, 4.136, 4.136], "birefringence": 1.318, "reflectance_below_the_gap": 0.335, "electronic_polarisability_Å3_per_formula_unit": 59.8, "electronic_permittivity_tensor": [[17.1, 0, 0], [0, 17.1, 0], [0, 0, 7.94]], "born_charges_e": [{"site": "W1", "mean": -2.17, "tensor": [[-2.66, 0, 0], [0, -2.66, 0], [0, 0, -1.19]]}, {"site": "W2", "mean": -2.17, "tensor": [[-2.66, 0, 0], [0, -2.66, 0], [0, 0, -1.19]]}, {"site": "Mo", "mean": -2.63, "tensor": [[-3.29, 0, 0], [0, -3.29, 0], [0, 0, -1.3]]}, {"site": "Te1", "mean": 1.09, "tensor": [[1.33, 0, 0], [0, 1.33, 0], [0, 0, 0.6]]}, {"site": "Te2", "mean": 1.08, "tensor": [[1.33, 0, 0], [0, 1.33, 0], [0, 0, 0.58]]}, {"site": "Te3", "mean": 1.09, "tensor": [[1.33, 0, 0], [0, 1.33, 0], [0, 0, 0.6]]}, {"site": "Te4", "mean": 1.32, "tensor": [[1.65, 0, 0], [0, 1.65, 0], [0, 0, 0.67]]}]}, "structure": {"cell": {"a": 3.54, "c": 28.406}, "sites": [["W", "1a", 0, 0, 0], ["W", "2h", "1/3", "2/3", 0.2501], ["Mo", "1b", 0, 0, 0.5], ["Te", "2g", 0, 0, 0.1868], ["Te", "2g", 0, 0, 0.3134], ["Te", "2h", "1/3", "2/3", 0.0633], ["Te", "2h", "1/3", "2/3", 0.4368]], "relaxed_in": "r²SCAN+rVV10", "starting_structure": "a calculated one from the Alexandria database"}, "ground_state": {"method": "r²SCAN+rVV10", "program": "dft", "energy_above_hull_meV_per_atom": 23, "magnetic_order": "none"}, "notes_on_the_results": {"notes": ["Those differ slightly, which adds to the error of any difference between the runs, and can by itself fail a check.", "The field's k-mesh was a little too coarse. So HSE06's response is corrected by two thirds of the change that r²SCAN shows from that mesh to a converged one, since HSE06's electronic permittivity changed by about that share in our tests. Uncorrected, the mean electronic permittivity is 13.71.", "Where the gap without exact exchange is narrow or closed, as it is here, HSE06's electronic permittivity can be far off."]}, "run_times": {"this_property": ["HSE06 single point (12 atoms, 36 k-points): 24 s on 16 vCPUs (AMD EPYC).", "HSE06 DFPT permittivity and Born charges with their ground state (12 atoms, 36 k-points): 8.2 min on 32 vCPUs (AMD EPYC).", "r²SCAN DFPT permittivity and Born charges with their ground state (12 atoms, 36 k-points): 52 s on 16 vCPUs (AMD EPYC).", "r²SCAN DFPT permittivity and Born charges with their ground state (12 atoms, 162 k-points, further k-points of its own for the field's response): 64 s on 16 vCPUs (AMD EPYC).", "Together these used 5.0 vCPU-hours."]}}